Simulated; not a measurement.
{"material": "amorphous SiO₂/largely crystalline HfO₂ with an oxide layer of 50% Dy and 50% Ti", "family": "dipole layers between amorphous silica and largely crystalline hafnia", "design": {"dopant": "Dy", "codopant": "Ti", "share": 50}, "added_cations_1e14_per_cm2": {"Dy": 3.63, "Ti": 3.63}, "method": "Learned potentials made this structure. NEP89 quenched the two films, and PET-MAD relaxed them, and then, with every mass set to 25 u, melted the middle of the stack at 5000 K, held it at 3200 K for 4.5 ps, cooled it to 1400 K in 9 ps and then to 100 K, and relaxed it. r²SCAN in our DFT code at 500 eV (PAW, Γ point, dipole correction) then relaxed it for up to 12 steps, towards 0.12 eV/Å. Atoms tagged 0 stayed where the potentials put them, and those tagged 2 moved as one body. The undoped stacks' and crystalline oxides' values were calculated beforehand in our DFT code, with the same PAW files. A threshold shift is the vacuum step of a blank, which is the same stack with a layer of HfO₂, less this stack's. The learned potential is poor for open 4f shells, so it melted Y in place of Dy, and only the DFT relaxation tells the two apart. There Dy is trivalent, with its 4f electrons held in the core, so their levels are left out of the gap.", "check_against_measurements": "This method missed its check: for six elements, differences between mean shifts were 0.32 V off, where 0.25 was allowed and predicting no change gives 0.44. That supports a large change's direction, and not its size. The other quantities are unchecked. Measured with Dy alone, in other stacks: about −0.25 V from a 1 nm cap, of which an unknown share reached the interface (Van Elshocht et al., Journal of Vacuum Science and Technology B 27, 209, 2009). Measured with Ti alone, in other stacks: about +0.25 V for 1 nm of its oxide (Maeng et al., Applied Physics Letters 96, 082905, 2010).", "limits": "There is no silicon channel, gate metal or fixed charge, and the layer was put at the interface by hand. The potentials have no explicit long-range electrostatics. PET-MAD's energies favour large dipoles more than r²SCAN's do, so it probably exaggerates differences between layers. The slab's free faces can set its gap. The melt's height is fixed by an assumed volume for each oxide, which the added thickness mostly repeats.", "note": "This is one small glass. Its step scatters from glass to glass by 0.6 to 1.2 V, depending on the layer, so only the mean of many is a prediction. A state's shares are as our DFT code divides it among the atoms, and another division would give other shares.", "caution": "Some of these results are doubtful; see the notes after them.", "zero_of_the_shifts": "The blank only adds HfO₂ to HfO₂, which should shift nothing, yet its vacuum step lies 0.26 ± 0.05 V from that of the stack with no layer, for an unknown cause. So the zero of these shifts is unsure by about that much, and those from the blank were mostly more negative than the measured ones. This layer's mean shift is negative from the blank and positive from the stack with no layer, so the calculation doesn't show which way it moves a threshold.", "threshold_shift_of_all_cells_V": {"mean": -0.219, "standard_error": 0.068, "cells": 127, "mean_from_the_stack_with_no_layer": 0.053}, "r2SCAN": {"vacuum_step_hafnia_less_silica_eV": -2.474, "slab_gap_eV": 2.391, "highest_filled_state_shares": {"Si": 0.03, "O": 0.95, "Hf": 0.0, "Ti": 0.0, "Dy": 0.01}, "lowest_empty_state_shares": {"Si": 0.0, "O": 0.23, "Hf": 0.08, "Ti": 0.69, "Dy": 0.0}, "threshold_shift_V": 0.965, "largest_force_left_eV_per_angstrom": 0.071, "dopants": {"Dy": {"effective_coordination_number": 5.16, "oxygen_bond_angstrom": 2.276, "share_of_its_oxygens_on_Si": 0.42, "share_of_its_oxygens_on_Hf": 0.58}, "Ti": {"effective_coordination_number": 4.66, "oxygen_bond_angstrom": 1.903, "share_of_its_oxygens_on_Si": 0.15, "share_of_its_oxygens_on_Hf": 0.8}}, "Si_O_Si_bridges": 41, "oxygens_on_one_Si": 14, "O_O_bonds": 0}, "structure_from_the_learned_potentials": {"cell_angstrom": [10.5, 10.5, 29.0], "elements": "Si O O O O O O Si O Si O O Si O Si Si O O O O O O O Si O Si Si Si O Si O O Si O Si O O O Si Si O O O O O O Si Si O O O O O O Si Si O O O O O Si Si O O O O Si O Si O Si O Hf Hf O Hf Hf Hf O O Hf Hf O O Hf Hf O Hf O O O O O O O Hf O Hf Hf O O O Hf O O O O O O Hf O O Hf O O O Hf O O O Hf O O O Hf O Hf O O O O O O O Hf Hf O Hf Hf O O O O O Ti O O O O Ti O Dy Dy O O Ti O O Dy Ti O O Dy O O", "tags": "0001010101010001011001101010100111000001011010011110001100101100101111101222212122212212112121222111122122112211111112222221122111212121122121111111111111111111111111", "positions_angstrom": [[4.192, 7.309, 6.309], [10.113, 2.678, 6.985], [5.676, 0.878, 5.187], [4.062, 4.028, 12.79], [7.445, 2.252, 6.693], [8.038, 6.889, 19.921], [2.158, 2.069, 6.464], [5.679, 7.778, 12.035], [2.629, 6.923, 6.082], [1.968, 2.931, 14.576], [1.363, 6.406, 8.41], [4.141, 6.076, 9.571], [7.486, 5.762, 8.644], [6.693, 7.176, 8.531], [5.198, 10.013, 6.006], [8.287, 0.336, 9.847], [8.448, 8.192, 6.443], [7.575, 5.372, 10.168], [10.386, 7.416, 11.825], [10.499, 6.681, 6.042], [5.989, 3.708, 5.32], [3.096, 2.685, 10.815], [2.237, 7.62, 10.505], [3.377, 1.341, 7.26], [2.12, 7.681, 13.163], [1.363, 6.176, 6.782], [0.252, 0.417, 11.595], [5.959, 2.256, 6.07], [7.882, 2.255, 12.891], [1.162, 3.162, 7.146], [6.44, 9.789, 7.028], [9.628, 5.114, 14.541], [2.484, 6.219, 9.755], [9.377, 10.399, 10.916], [8.837, 1.728, 7.29], [5.156, 6.067, 5.95], [8.263, 9.516, 8.846], [6.666, 4.734, 7.69], [5.213, 7.354, 9.147], [2.716, 3.851, 11.876], [4.788, 8.552, 5.403], [7.804, 5.092, 12.671], [6.26, 3.46, 11.224], [4.737, 2.256, 7.17], [6.978, 0.851, 10.727], [1.644, 3.34, 8.701], [6.424, 5.077, 6.096], [6.667, 1.992, 11.852], [10.414, 0.902, 13.06], [4.21, 9.998, 15.937], [1.652, 3.262, 12.993], [8.926, 6.031, 7.96], [8.643, 1.626, 8.898], [3.774, 10.405, 6.676], [7.965, 1.788, 16.884], [6.719, 4.989, 11.487], [4.245, 7.67, 7.907], [7.83, 5.786, 5.595], [5.361, 8.273, 10.489], [1.404, 4.589, 6.459], [6.135, 9.718, 18.137], [1.329, 8.08, 11.761], [8.938, 6.659, 6.45], [8.978, 0.225, 6.678], [1.311, 9.693, 11.631], [2.813, 1.052, 8.757], [2.172, 5.078, 10.941], [2.067, 2.117, 9.722], [0.814, 1.515, 10.517], [4.752, 2.845, 13.701], [4.769, 8.531, 13.196], [8.029, 9.513, 7.236], [6.388, 4.629, 17.972], [9.65, 1.625, 23.386], [4.403, 9.459, 22.285], [0.904, 8.02, 23.809], [6.151, 1.624, 23.386], [9.573, 2.971, 19.501], [9.65, 6.875, 23.385], [4.407, 9.882, 20.163], [2.652, 8.342, 21.992], [7.9, 9.462, 22.288], [2.652, 6.871, 23.382], [2.858, 7.113, 18.374], [0.898, 5.579, 23.752], [0.902, 4.208, 22.283], [1.058, 8.406, 18.124], [7.896, 5.581, 23.758], [4.462, 8.568, 17.413], [8.85, 8.735, 14.614], [7.902, 2.774, 23.812], [8.055, 4.378, 20.23], [6.152, 3.094, 21.997], [4.503, 5.325, 16.379], [7.903, 8.023, 23.813], [4.401, 8.02, 23.811], [7.9, 4.211, 22.286], [0.689, 4.409, 20.231], [7.603, 8.327, 18.506], [6.324, 5.564, 19.694], [9.25, 1.507, 17.915], [2.652, 3.092, 21.991], [4.399, 2.77, 23.811], [6.22, 0.7, 19.624], [7.897, 0.332, 23.761], [9.64, 0.372, 21.801], [3.133, 7.657, 15.872], [6.567, 1.86, 17.761], [0.904, 2.77, 23.81], [2.647, 0.367, 21.8], [2.866, 0.596, 19.58], [9.529, 9.023, 18.308], [5.756, 7.144, 18.54], [2.492, 5.789, 16.479], [7.336, 5.501, 15.368], [1.885, 4.371, 15.312], [0.901, 9.892, 16.709], [0.902, 9.458, 22.284], [9.65, 8.346, 21.997], [6.147, 0.371, 21.801], [0.898, 0.329, 23.753], [4.401, 4.209, 22.284], [2.648, 5.617, 21.799], [0.565, 1.664, 19.75], [5.979, 3.401, 14.564], [6.152, 6.872, 23.385], [6.146, 5.62, 21.799], [2.417, 5.576, 19.657], [0.562, 6.674, 16.824], [5.929, 7.882, 16.064], [4.402, 0.329, 23.756], [1.214, 1.778, 15.43], [6.152, 8.345, 21.997], [4.552, 1.88, 19.643], [9.639, 5.621, 21.8], [7.944, 3.764, 14.227], [9.665, 0.12, 19.617], [9.651, 3.096, 21.997], [2.652, 1.622, 23.384], [9.348, 5.494, 16.464], [4.401, 5.578, 23.755], [8.162, 6.862, 17.255], [8.11, 1.653, 20.073], [0.996, 9.619, 19.983], [7.133, 8.154, 12.65], [9.621, 5.87, 19.871], [9.643, 4.664, 18.308], [2.556, 4.463, 18.058], [7.955, 0.617, 15.741], [0.59, 6.885, 19.618], [3.157, 8.652, 14.268], [2.819, 9.646, 18.091], [6.788, 9.344, 14.623], [10.141, 0.052, 14.947], [5.622, 6.135, 11.86], [5.341, 1.601, 12.772], [2.494, 0.365, 16.295], [2.961, 1.583, 17.657], [3.549, 2.355, 14.711], [8.973, 6.977, 13.267], [6.19, 6.036, 16.603], [2.118, 10.058, 14.475], [7.824, 9.638, 20.145], [4.542, 3.232, 17.797], [8.453, 3.202, 16.163], [4.394, 4.813, 20.038]]}, "structure_after_r2SCAN": {"cell_angstrom": [10.5, 10.5, 29.0], "elements": "Si O O O O O O Si O Si O O Si O Si Si O O O O O O O Si O Si Si Si O Si O O Si O Si O O O Si Si O O O O O O Si Si O O O O O O Si Si O O O O O Si Si O O O O Si O Si O Si O Hf Hf O Hf Hf Hf O O Hf Hf O O Hf Hf O Hf O O O O O O O Hf O Hf Hf O O O Hf O O O O O O Hf O O Hf O O O Hf O O O Hf O O O Hf O Hf O O O O O O O Hf Hf O Hf Hf O O O O O Ti O O O O Ti O Dy Dy O O Ti O O Dy Ti O O Dy O O", "tags": "0001010101010001011001101010100111000001011010011110001100101100101111101222212122212212112121222111122122112211111112222221122111212121122121111111111111111111111111", "positions_angstrom": [[4.192, 7.309, 6.309], [10.113, 2.678, 6.985], [5.676, 0.878, 5.187], [4.17, 4.071, 12.753], [7.445, 2.252, 6.693], [8.381, 6.942, 19.715], [2.158, 2.069, 6.464], [5.842, 7.822, 11.959], [2.629, 6.923, 6.082], [2.098, 2.993, 14.537], [1.363, 6.406, 8.41], [4.183, 6.061, 9.57], [7.486, 5.762, 8.644], [6.693, 7.176, 8.531], [5.198, 10.013, 6.006], [8.305, 0.332, 9.834], [8.448, 8.192, 6.443], [7.638, 5.376, 10.156], [10.573, 7.434, 11.801], [10.499, 6.681, 6.042], [5.989, 3.708, 5.32], [3.168, 2.726, 10.769], [2.342, 7.684, 10.411], [3.377, 1.341, 7.26], [2.359, 7.798, 13.051], [1.363, 6.176, 6.782], [0.294, 0.464, 11.559], [5.959, 2.256, 6.07], [7.964, 2.249, 12.767], [1.162, 3.162, 7.146], [6.44, 9.789, 7.028], [9.853, 5.096, 14.353], [2.52, 6.241, 9.72], [9.407, 10.434, 10.911], [8.837, 1.728, 7.29], [5.156, 6.067, 5.95], [8.263, 9.516, 8.846], [6.666, 4.734, 7.69], [5.213, 7.354, 9.147], [2.815, 3.893, 11.833], [4.788, 8.552, 5.403], [7.901, 5.079, 12.602], [6.293, 3.478, 11.177], [4.737, 2.256, 7.17], [6.974, 0.826, 10.69], [1.644, 3.34, 8.701], [6.424, 5.077, 6.096], [6.706, 2.003, 11.779], [10.496, 0.955, 13.033], [4.501, 10.08, 15.774], [1.776, 3.29, 12.96], [8.926, 6.031, 7.96], [8.643, 1.626, 8.898], [3.774, 10.405, 6.676], [8.258, 1.828, 16.725], [6.775, 4.997, 11.458], [4.245, 7.67, 7.907], [7.83, 5.786, 5.595], [5.394, 8.307, 10.461], [1.404, 4.589, 6.459], [6.473, 9.778, 17.936], [1.48, 8.155, 11.689], [8.938, 6.659, 6.45], [8.978, 0.225, 6.678], [1.38, 9.761, 11.572], [2.813, 1.052, 8.757], [2.224, 5.127, 10.936], [2.102, 2.141, 9.713], [0.839, 1.582, 10.514], [4.884, 2.899, 13.661], [5.023, 8.63, 13.143], [8.029, 9.513, 7.236], [6.695, 4.685, 17.773], [10.0, 1.684, 23.184], [4.752, 9.518, 22.082], [1.254, 8.079, 23.607], [6.501, 1.682, 23.184], [9.931, 3.013, 19.291], [10.0, 6.934, 23.182], [4.755, 9.933, 19.966], [3.002, 8.401, 21.79], [8.25, 9.52, 22.086], [3.002, 6.93, 23.18], [3.198, 7.159, 18.203], [1.248, 5.638, 23.549], [1.251, 4.267, 22.081], [1.4, 8.446, 17.949], [8.246, 5.64, 23.556], [4.785, 8.647, 17.258], [9.049, 8.729, 14.508], [8.252, 2.833, 23.61], [8.411, 4.431, 20.026], [6.502, 3.153, 21.794], [4.785, 5.377, 16.184], [8.253, 8.082, 23.61], [4.751, 8.079, 23.608], [8.25, 4.27, 22.084], [1.038, 4.445, 20.034], [7.938, 8.372, 18.293], [6.666, 5.616, 19.484], [9.562, 1.514, 17.718], [3.002, 3.15, 21.789], [4.749, 2.83, 23.608], [6.549, 0.751, 19.43], [8.246, 0.391, 23.558], [9.989, 0.431, 21.599], [3.4, 7.756, 15.737], [6.878, 1.917, 17.616], [1.254, 2.829, 23.608], [2.997, 0.426, 21.598], [3.186, 0.668, 19.392], [9.863, 9.034, 18.129], [6.076, 7.207, 18.377], [2.806, 5.858, 16.316], [7.597, 5.553, 15.17], [2.013, 4.45, 15.243], [1.206, 9.947, 16.586], [1.252, 9.517, 22.082], [10.0, 8.405, 21.794], [6.497, 0.43, 21.598], [1.248, 0.388, 23.551], [4.751, 4.268, 22.081], [2.998, 5.676, 21.597], [0.921, 1.695, 19.54], [6.152, 3.414, 14.502], [6.502, 6.931, 23.183], [6.495, 5.679, 21.596], [2.758, 5.624, 19.469], [0.87, 6.745, 16.655], [6.218, 7.945, 15.893], [4.752, 0.388, 23.554], [1.36, 1.837, 15.385], [6.502, 8.404, 21.795], [4.878, 1.935, 19.46], [9.989, 5.68, 21.597], [8.136, 3.744, 14.098], [10.0, 0.154, 19.414], [10.001, 3.155, 21.794], [3.002, 1.681, 23.181], [9.685, 5.53, 16.269], [4.751, 5.637, 23.553], [8.46, 6.873, 17.067], [8.474, 1.707, 19.889], [1.323, 9.655, 19.811], [7.328, 8.185, 12.494], [9.956, 5.927, 19.666], [9.989, 4.723, 18.113], [2.885, 4.519, 17.882], [8.207, 0.668, 15.58], [0.944, 6.919, 19.441], [3.399, 8.762, 14.149], [3.145, 9.711, 17.929], [7.014, 9.427, 14.444], [10.358, 0.032, 14.884], [5.722, 6.18, 11.854], [5.408, 1.63, 12.741], [2.777, 0.446, 16.145], [3.259, 1.66, 17.508], [3.692, 2.436, 14.702], [9.106, 6.965, 13.154], [6.481, 6.095, 16.405], [2.368, 10.187, 14.35], [8.153, 9.691, 19.938], [4.853, 3.296, 17.624], [8.715, 3.25, 16.028], [4.742, 4.851, 19.838]]}, "notes_on_the_results": {"known_limit": "Where our DFT code holds a lanthanide's 4f shell in the core, it uses pslibrary's PAW files with an added f projector. That projector was set by agreement with VASP, so a repeat in VASP isn't wholly independent. "}, "run_times": ["melt and quench of 2 cells with the learned potential PET-MAD, 64 runs (166 atoms): 2,446 to 5,198 s each on 4 vCPUs (AMD EPYC, Intel Xeon).", "r²SCAN relaxation in our DFT code, 127 runs (166 atoms): 114 to 1,018 s each on 16 vCPUs (AMD EPYC, Intel Xeon).", "HSE06 single point in our DFT code, 4 runs (166 atoms): 541 to 1,932 s each on 16 vCPUs (AMD EPYC, Intel Xeon)."]}